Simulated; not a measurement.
{"formula": "Fe3Co3Si2", "space_group": "Pmmm", "property": "plasma frequency and Fermi velocity", "method": {"name": "r²SCAN", "program": "The DFT code and BoltzTraP2 26.3.1", "known_error": "In our tests on 28 metals, its plasma frequencies missed the measured ones by 13% in the median and were mostly too high, most of all in the magnets Fe and FeSn, at 1.7 and 2.6 times the measured."}, "notes": ["BoltzTraP2 interpolated the bands from 972 irreducible k-points. The sums over the Fermi surface are at 300 K, without spin–orbit coupling. The plasma frequency is Drude's, unscreened. All electrons are taken to have one mean free path λ, which isn't calculated. Correlations that make electrons heavier are left out.", "These are the figures of the magnetic order that is given, and can change much with that order.", "The remaining notes are on the crystal's structure and ground state.", "r²SCAN puts the magnetic metals Cr, Fe and Co too low in energy beside many of their compounds, so one that has been made can seem unstable, most of all where that element is among its competing phases.", "r²SCAN can give a metal moments that are too large, or that the real one lacks, and can choose the wrong order."], "caution": "The crystal's structure or ground state is in some doubt; see the notes after the results.", "structure": {"cell": {"a": 3.926, "b": 3.915, "c": 5.682}, "sites": [["Fe", "1a", 0, 0, 0], ["Fe", "2s", 0.5, 0, 0.2488], ["Co", "1c", 0, 0, 0.5], ["Co", "1f", 0.5, 0.5, 0], ["Co", "1h", 0.5, 0.5, 0.5], ["Si", "2r", 0, 0.5, 0.2487]], "relaxed_in": "r²SCAN", "starting_structure": "a calculated one from the Alexandria database"}, "values": {"plasma_frequency_eV": 4.16, "rms_fermi_velocity_1e5_m_per_s": 5.21, "resistivity_times_mean_free_path_1e-16_ohm_m2": 16.6, "lowest_plasma_frequency_eV": 4.02, "highest_plasma_frequency_eV": 4.31, "resistivity_times_mean_free_path_along_best_axis_1e-16_ohm_m2": 15.9, "resistivity_times_mean_free_path_along_worst_axis_1e-16_ohm_m2": 18.1, "spin_polarisation_of_current_percent": 94}, "ground_state": {"method": "r²SCAN", "program": "dft", "energy_above_hull_meV_per_atom": 65, "magnetic_order": "ferromagnetic"}, "notes_on_the_results": {"notes": ["The plasma frequency is 4.31 eV along b, 4.14 along a and 4.02 along c, with a root mean square of 4.16.", "The resistivity times λ is 15.9 × 10⁻¹⁶ Ω m² along b, 16.0 along a and 18.1 along c, with a harmonic mean of 16.6.", "The mean plasma frequency is 4.09 eV for the majority spin and 0.75 eV for the minority spin, which add in squares. In these sums the two spins have 0.19 and 0.07 states per eV and atom, with root-mean-square velocities of 6.03 and 1.77 × 10⁵ m/s. With one relaxation time, the current's spin polarisation is 94%, in favour of the majority spin.", "The remaining notes are on the crystal's structure and ground state.", "The crystal lies 65 meV per atom above another structure of this formula, one from the Materials Project in space group R3m."]}, "run_times": {"this_property": ["r²SCAN single point with band energies, 6 runs (8 atoms, 972 k-points, spin-polarised): from 16 s (bands at 150 k-points) to 24 s (bands at 320 k-points) on 16 vCPUs (AMD EPYC), summing to 2.0 min.", "BoltzTraP2, band interpolation and Boltzmann transport, 3 runs (8 atoms, 13 bands): from 13 s (150 irreducible k-points) to 17 s (972 irreducible k-points) on 4 vCPUs (Intel Xeon), summing to 45 s.", "Together these used 35 vCPU-minutes."]}}